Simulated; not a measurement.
{"material": "amorphous SiO₂/largely crystalline HfO₂ with an oxide layer of 75% Li and 25% Na", "family": "dipole layers between amorphous silica and largely crystalline hafnia", "design": {"dopant": "Li", "codopant": "Na", "share": 25}, "added_cations_1e14_per_cm2": {"Li": 5.44, "Na": 1.81}, "method": "Learned potentials made this structure. NEP89 quenched the two films, and PET-MAD relaxed them, and then, with every mass set to 25 u, melted the middle of the stack at 5000 K, held it at 3200 K for 4.5 ps, cooled it to 1400 K in 9 ps and then to 100 K, and relaxed it. r²SCAN at 500 eV (PAW, Γ point, dipole correction) then relaxed it for up to 12 steps, towards 0.12 eV/Å. Atoms tagged 0 stayed where the potentials put them, and those tagged 2 moved as one body. The undoped stacks' and crystalline oxides' values were calculated beforehand in the DFT code, with the same PAW files. A threshold shift is the vacuum step of a blank, which is the same stack with a layer of HfO₂, less this stack's.", "check_against_measurements": "This method missed its check: for six elements, differences between mean shifts were 0.32 V off, where 0.25 was allowed and predicting no change gives 0.44. That supports a large change's direction, and not its size. The other quantities are unchecked. No measured shift was compared for Li. No measured shift was compared for Na.", "limits": "There is no silicon channel, gate metal or fixed charge, and the layer was put at the interface by hand. The potentials have no explicit long-range electrostatics. PET-MAD's energies favour large dipoles more than r²SCAN's do, so it probably exaggerates differences between layers. The slab's free faces can set its gap. The melt's height is fixed by an assumed volume for each oxide, which the added thickness mostly repeats.", "note": "This is one small glass. Its step scatters from glass to glass by 0.6 to 1.2 V, depending on the layer, so only the mean of many is a prediction. A state's shares are as the DFT code divides it among the atoms, and another division would give other shares.", "zero_of_the_shifts": "The blank only adds HfO₂ to HfO₂, which should shift nothing, yet its vacuum step lies 0.26 ± 0.05 V from that of the stack with no layer, for an unknown cause. So the zero of these shifts is unsure by about that much, and those from the blank were mostly more negative than the measured ones.", "threshold_shift_of_all_cells_V": {"mean": -1.028, "standard_error": 0.078, "cells": 127, "mean_from_the_stack_with_no_layer": -0.762}, "r2SCAN": {"vacuum_step_hafnia_less_silica_eV": -0.362, "slab_gap_eV": 4.34, "highest_filled_state_shares": {"O": 0.95, "Si": 0.0, "Hf": 0.05, "Li": 0.0, "Na": 0.0}, "lowest_empty_state_shares": {"O": 0.63, "Si": 0.16, "Hf": 0.13, "Li": 0.04, "Na": 0.04}, "threshold_shift_V": -1.007, "largest_force_left_eV_per_angstrom": 0.07, "dopants": {"Li": {"effective_coordination_number": 3.05, "oxygen_bond_angstrom": 1.925, "share_of_its_oxygens_on_Si": 0.65, "share_of_its_oxygens_on_Hf": 0.59}, "Na": {"effective_coordination_number": 4.33, "oxygen_bond_angstrom": 2.463, "share_of_its_oxygens_on_Si": 0.56, "share_of_its_oxygens_on_Hf": 0.56}}, "Si_O_Si_bridges": 43, "oxygens_on_one_Si": 10, "O_O_bonds": 0}, "structure_from_the_learned_potentials": {"cell_angstrom": [10.5, 10.5, 28.0], "elements": "O O Si O O O O Si Si O O Si O O O Si O O Si Si Si O O Si O O O Si O O Si Si O O O O O Si Si O O O Si Si O O Si O O Si O O O O O O O O O Si O Si Si O O O O Si Si O O Si Hf O O O Hf Hf O O O Hf O Hf O Hf Hf O O Hf Hf O O O O Hf O O O O Hf Hf O Hf Hf O O O O O O O O O Hf Hf Hf Hf O O O O O Hf O O Hf O O O O Hf O O O Hf Hf O O O Hf O O O Li Li Na O Li Li Na Li O O Li O", "tags": "100010111010110001101101111100110011101101010001000101011110010100001000112212121111212222222122211212122112112211121222122111111112122211221221111111111111", "positions_angstrom": [[9.879, 3.16, 9.973], [0.514, 7.755, 8.225], [7.578, 5.099, 6.264], [5.448, 2.96, 7.618], [10.186, 0.811, 11.434], [6.96, 9.418, 6.046], [10.388, 4.986, 11.822], [9.438, 4.614, 10.582], [2.646, 0.543, 9.644], [1.35, 4.02, 5.679], [4.562, 10.267, 13.162], [0.034, 3.964, 6.664], [1.365, 1.51, 9.641], [5.406, 10.154, 10.5], [3.249, 5.728, 5.91], [6.077, 6.374, 8.517], [7.47, 6.648, 5.69], [9.563, 5.987, 9.664], [10.32, 1.602, 10.015], [3.808, 7.034, 6.674], [7.22, 3.085, 11.764], [7.903, 4.382, 11.023], [5.039, 7.69, 5.845], [8.744, 0.589, 12.153], [0.406, 6.075, 15.528], [7.852, 10.402, 10.943], [6.563, 2.118, 10.587], [3.868, 4.066, 11.524], [6.71, 7.757, 7.95], [0.316, 5.029, 7.855], [6.629, 0.57, 10.028], [4.367, 9.785, 11.679], [4.504, 6.445, 8.048], [2.979, 3.756, 7.75], [8.291, 2.099, 12.496], [2.979, 0.031, 11.149], [8.579, 5.702, 14.294], [4.164, 3.02, 8.575], [9.362, 6.614, 15.308], [8.72, 10.219, 13.487], [4.05, 3.232, 5.427], [1.645, 6.107, 10.021], [5.555, 2.891, 6.011], [8.377, 9.552, 14.951], [9.461, 0.794, 8.858], [3.743, 1.508, 8.983], [9.966, 0.881, 7.328], [4.204, 8.134, 11.546], [0.534, 10.145, 7.016], [2.902, 4.169, 6.159], [2.411, 9.718, 8.755], [6.07, 6.546, 10.114], [6.595, 4.036, 5.499], [6.54, 3.799, 13.022], [0.008, 2.388, 7.051], [6.856, 9.048, 15.202], [4.457, 5.535, 11.934], [2.267, 4.216, 11.606], [1.692, 6.74, 12.628], [0.559, 6.25, 8.866], [9.084, 4.483, 6.098], [5.292, 6.869, 11.551], [1.488, 8.949, 7.669], [4.386, 3.801, 9.987], [8.576, 0.774, 6.518], [6.12, 1.372, 5.836], [6.996, 5.216, 7.799], [7.029, 0.372, 6.772], [1.405, 5.594, 11.611], [2.605, 8.134, 6.783], [6.599, 0.377, 8.397], [6.583, 7.89, 6.326], [5.125, 3.257, 14.519], [2.95, 8.868, 18.909], [6.52, 5.464, 22.565], [1.601, 0.216, 20.759], [4.236, 3.947, 18.51], [2.712, 8.963, 21.041], [6.031, 7.241, 17.072], [9.378, 3.714, 20.561], [2.926, 5.586, 18.957], [1.644, 5.73, 17.165], [6.018, 0.546, 17.705], [9.477, 3.699, 18.383], [4.078, 1.966, 22.53], [2.28, 8.852, 16.514], [0.126, 0.213, 22.146], [4.131, 0.217, 20.565], [9.326, 1.966, 22.521], [2.715, 1.966, 21.05], [7.962, 5.463, 21.037], [9.325, 5.469, 22.517], [6.522, 8.959, 22.566], [3.332, 2.027, 18.619], [1.269, 1.964, 22.573], [5.377, 0.21, 22.15], [4.128, 3.713, 20.566], [2.053, 8.768, 14.648], [4.318, 9.401, 16.624], [6.847, 3.711, 20.758], [4.407, 7.287, 18.452], [5.375, 7.211, 22.144], [9.421, 8.25, 14.934], [5.376, 3.712, 22.151], [7.964, 1.963, 21.043], [0.476, 2.953, 17.242], [0.208, 5.388, 18.513], [1.598, 3.714, 20.76], [2.19, 0.272, 17.175], [8.245, 8.707, 18.698], [9.376, 7.213, 20.554], [6.848, 0.212, 20.756], [8.182, 5.387, 18.879], [4.211, 2.942, 12.625], [7.304, 1.865, 16.956], [0.123, 3.714, 22.149], [6.781, 9.118, 17.385], [2.712, 5.466, 21.044], [1.268, 5.466, 22.567], [9.38, 0.218, 20.558], [5.495, 8.946, 18.952], [4.126, 7.211, 20.56], [6.521, 1.96, 22.57], [4.112, 10.48, 18.387], [8.253, 2.129, 18.796], [3.399, 2.202, 15.113], [2.233, 2.203, 16.759], [5.474, 5.518, 18.695], [3.178, 6.988, 16.785], [0.717, 7.779, 17.543], [2.968, 4.14, 16.907], [0.123, 7.213, 22.141], [8.428, 0.091, 16.246], [1.595, 7.214, 20.749], [4.078, 8.962, 22.516], [7.962, 8.962, 21.036], [6.806, 5.29, 17.144], [5.853, 3.31, 17.509], [6.846, 7.213, 20.748], [1.27, 8.96, 22.566], [9.56, 7.152, 18.478], [9.327, 8.964, 22.511], [4.076, 5.466, 22.521], [5.766, 4.944, 15.387], [3.346, 1.308, 13.311], [2.743, 8.155, 13.011], [5.469, 7.289, 14.801], [6.448, 7.189, 12.573], [7.199, 5.628, 13.169], [8.293, 3.918, 14.657], [8.024, 7.83, 10.882], [5.268, 10.297, 14.897], [8.561, 6.625, 16.742], [8.295, 3.75, 16.661], [0.932, 7.405, 14.14], [6.395, 1.917, 15.115]]}, "structure_after_r2SCAN": {"cell_angstrom": [10.5, 10.5, 28.0], "elements": "O O Si O O O O Si Si O O Si O O O Si O O Si Si Si O O Si O O O Si O O Si Si O O O O O Si Si O O O Si Si O O Si O O Si O O O O O O O O O Si O Si Si O O O O Si Si O O Si Hf O O O Hf Hf O O O Hf O Hf O Hf Hf O O Hf Hf O O O O Hf O O O O Hf Hf O Hf Hf O O O O O O O O O Hf Hf Hf Hf O O O O O Hf O O Hf O O O O Hf O O O Hf Hf O O O Hf O O O Li Li Na O Li Li Na Li O O Li O", "tags": "100010111010110001101101111100110011101101010001000101011110010100001000112212121111212222222122211212122112112211121222122111111112122211221221111111111111", "positions_angstrom": [[9.917, 3.161, 9.922], [0.514, 7.755, 8.225], [7.578, 5.099, 6.264], [5.448, 2.96, 7.618], [10.227, 0.798, 11.39], [6.96, 9.418, 6.046], [10.39, 4.959, 11.784], [9.438, 4.594, 10.546], [2.659, 0.537, 9.64], [1.35, 4.02, 5.679], [4.6, 10.077, 13.082], [0.034, 3.964, 6.664], [1.385, 1.507, 9.615], [5.424, 10.058, 10.43], [3.249, 5.728, 5.91], [6.077, 6.374, 8.517], [7.47, 6.648, 5.69], [9.567, 5.985, 9.658], [10.346, 1.608, 9.987], [3.808, 7.034, 6.674], [7.227, 3.018, 11.667], [7.907, 4.313, 10.94], [5.039, 7.69, 5.845], [8.781, 0.539, 12.072], [0.455, 5.813, 15.209], [7.875, 10.347, 10.895], [6.563, 2.044, 10.524], [3.847, 3.976, 11.522], [6.71, 7.757, 7.95], [0.316, 5.029, 7.855], [6.642, 0.496, 10.008], [4.388, 9.658, 11.589], [4.504, 6.445, 8.048], [2.979, 3.756, 7.75], [8.32, 2.052, 12.427], [3.009, -0.017, 11.126], [8.564, 5.401, 14.034], [4.164, 3.02, 8.575], [9.403, 6.315, 14.997], [8.825, 10.073, 13.333], [4.05, 3.232, 5.427], [1.663, 6.073, 9.989], [5.555, 2.891, 6.011], [8.464, 9.298, 14.73], [9.461, 0.794, 8.858], [3.743, 1.508, 8.983], [9.966, 0.881, 7.328], [4.176, 8.027, 11.415], [0.534, 10.145, 7.016], [2.902, 4.169, 6.159], [2.411, 9.718, 8.755], [6.078, 6.47, 10.117], [6.595, 4.036, 5.499], [6.445, 3.652, 12.882], [0.008, 2.388, 7.051], [6.945, 8.821, 14.981], [4.411, 5.446, 11.933], [2.242, 4.133, 11.551], [1.711, 6.69, 12.558], [0.559, 6.25, 8.866], [9.084, 4.483, 6.098], [5.257, 6.764, 11.531], [1.488, 8.949, 7.669], [4.402, 3.772, 9.988], [8.576, 0.774, 6.518], [6.12, 1.372, 5.836], [6.996, 5.216, 7.799], [7.029, 0.372, 6.772], [1.419, 5.528, 11.563], [2.605, 8.134, 6.783], [6.599, 0.377, 8.397], [6.583, 7.89, 6.326], [5.174, 2.997, 14.442], [3.077, 8.538, 18.597], [6.665, 5.148, 22.246], [1.746, -0.1, 20.44], [4.327, 3.659, 18.178], [2.857, 8.647, 20.722], [6.146, 6.982, 16.812], [9.522, 3.399, 20.242], [3.042, 5.288, 18.613], [1.749, 5.442, 16.811], [6.108, 0.267, 17.387], [9.573, 3.41, 18.075], [4.222, 1.65, 22.21], [2.336, 8.606, 16.31], [0.27, -0.103, 21.827], [4.276, -0.099, 20.246], [9.471, 1.65, 22.202], [2.86, 1.65, 20.731], [8.107, 5.148, 20.718], [9.469, 5.153, 22.198], [6.666, 8.643, 22.247], [3.442, 1.754, 18.341], [1.413, 1.648, 22.254], [5.521, -0.105, 21.831], [4.273, 3.397, 20.247], [1.979, 8.737, 14.468], [4.389, 9.119, 16.333], [6.992, 3.396, 20.439], [4.517, 6.992, 18.146], [5.52, 6.895, 21.825], [9.457, 7.955, 14.578], [5.52, 3.396, 21.832], [8.108, 1.647, 20.724], [0.529, 2.634, 16.916], [0.331, 5.079, 18.164], [1.743, 3.398, 20.441], [2.267, -0.022, 17.043], [8.382, 8.406, 18.431], [9.52, 6.897, 20.235], [6.993, -0.103, 20.437], [8.308, 5.095, 18.565], [4.126, 2.814, 12.6], [7.406, 1.582, 16.658], [0.268, 3.398, 21.83], [6.918, 8.834, 17.147], [2.856, 5.15, 20.724], [1.412, 5.151, 22.248], [9.524, -0.098, 20.24], [5.604, 8.661, 18.662], [4.271, 6.896, 20.24], [6.665, 1.644, 22.251], [4.229, 10.196, 18.097], [8.339, 1.844, 18.486], [3.549, 1.77, 14.982], [2.298, 1.873, 16.532], [5.59, 5.198, 18.368], [3.276, 6.718, 16.44], [0.819, 7.474, 17.254], [3.046, 3.832, 16.561], [0.268, 6.898, 21.822], [8.58, -0.196, 16.037], [1.739, 6.898, 20.43], [4.223, 8.646, 22.197], [8.107, 8.647, 20.716], [6.908, 5.04, 16.825], [5.883, 3.019, 17.057], [6.99, 6.897, 20.429], [1.414, 8.645, 22.247], [9.675, 6.835, 18.182], [9.472, 8.649, 22.192], [4.221, 5.151, 22.202], [5.804, 4.801, 15.122], [3.367, 1.078, 13.182], [2.683, 8.159, 12.862], [5.19, 7.268, 14.749], [6.347, 7.065, 12.626], [6.82, 5.448, 13.469], [8.441, 3.57, 14.329], [8.138, 7.561, 11.32], [5.331, 10.167, 14.776], [8.645, 6.381, 16.448], [8.384, 3.474, 16.356], [0.858, 7.405, 13.977], [6.541, 1.653, 14.802]]}, "run_times": ["melt and quench of 2 cells with the learned potential PET-MAD, 64 runs (156 atoms): 2,222 to 4,991 s each on 4 vCPUs (AMD EPYC, Intel Xeon).", "r²SCAN relaxation, 127 runs (156 atoms): 95 to 758 s each on 16 vCPUs (AMD EPYC, Intel Xeon).", "HSE06 single point, 4 runs (156 atoms): 324 to 595 s each on 16 vCPUs (AMD EPYC, Intel Xeon)."]}